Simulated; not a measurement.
{"formula": "Au3Al", "space_group": "Immm", "property": "Bader charges", "method": {"name": "r²SCAN, with Bader's analysis of the density", "program": "our DFT code", "known_error": "In our tests on over 100 crystals, our DFT code's and VASP's mean charges of an element differed by 0.01 e in the median, and by about 0.3 e at most, in perchlorates, where our DFT code's match a calculation with all the electrons."}, "notes": ["Sites are numbered by element in the order of the structure's list, and are given only where an element's atoms differ by 0.05 e or more.", "A Bader charge is not an oxidation state: in a salt it's usually smaller, and in an alloy it also counts how the atoms share the space.", "Our own script averages the atoms' charges, and gives any maximum of the density on a bond between two like atoms of a non-metal or metalloid to those atoms.", "Electrons between the atoms, as in an electride, count as an atom's unless the density has a maximum there.", "The values leave out spin–orbit coupling."], "caution": "The crystal's structure or ground state is in some doubt; see the notes after the results.", "structure": {"cell": {"a": 3.561, "b": 4.282, "c": 8.845}, "sites": [["Au", "2a", 0, 0, 0], ["Au", "4j", 0.5, 0, 0.2812], ["Al", "2c", 0.5, 0.5, 0]], "relaxed_in": "r²SCAN", "starting_structure": "a calculated one from the Alexandria database"}, "values": {"mean_charges_e": {"Au": -0.64, "Al": 1.92}, "charges_of_unlike_sites_e": {"Au1": -0.7, "Au2": -0.61}, "mean_basin_volumes_Å3": {"Au": 20.2, "Al": 6.8}}, "ground_state": {"method": "r²SCAN", "program": "our DFT code", "energy_above_hull_meV_per_atom": 37, "magnetic_order": "none"}, "notes_on_the_results": {"notes": ["The remaining notes are on the crystal's structure and ground state.", "Another structure of this formula, one built by analogy with a form of Ag₃Al, in space group R3, lies 8 meV per atom below the crystal."]}, "run_times": {"this_property": ["Our DFT code, r²SCAN single point with Bader charges (4 atoms, 3,072 k-points): 16 s on 4 vCPUs (AMD EPYC)."]}}